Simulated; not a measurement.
{"formula": "Mg2Au3Zn4", "space_group": "C2/m", "property": "plasma frequency and Fermi velocity", "method": {"name": "r²SCAN", "program": "The DFT code and BoltzTraP2 26.3.1", "known_error": "In our tests on 28 metals, its plasma frequencies missed the measured ones by 13% in the median and were mostly too high, most of all in the magnets Fe and FeSn, at 1.7 and 2.6 times the measured."}, "notes": ["BoltzTraP2 interpolated the bands from 1214 irreducible k-points. The sums over the Fermi surface are at 300 K, without spin–orbit coupling. The plasma frequency is Drude's, unscreened. All electrons are taken to have one mean free path λ, which isn't calculated. Correlations that make electrons heavier are left out."], "structure": {"cell": {"a": 8.837, "b": 3.996, "c": 8.454, "beta": 106.57}, "sites": [["Mg", "4i", 0.34, 0, 0.773], ["Au", "2a", 0, 0, 0], ["Au", "4i", 0.3274, 0, 0.4218], ["Zn", "4i", 0.0002, 0, 0.6579], ["Zn", "4i", 0.3293, 0, 0.1044]], "relaxed_in": "r²SCAN", "starting_structure": "a calculated one from the Alexandria database"}, "values": {"plasma_frequency_eV": 6.76, "rms_fermi_velocity_1e5_m_per_s": 11.7, "resistivity_times_mean_free_path_1e-16_ohm_m2": 13.1, "lowest_plasma_frequency_eV": 6.06, "highest_plasma_frequency_eV": 7.34, "resistivity_times_mean_free_path_along_best_axis_1e-16_ohm_m2": 11.7, "resistivity_times_mean_free_path_along_worst_axis_1e-16_ohm_m2": 14.8}, "ground_state": {"method": "r²SCAN", "program": "dft", "energy_above_hull_meV_per_atom": 62, "magnetic_order": "none"}, "notes_on_the_results": {"notes": ["The plasma frequency is 7.34 eV at 17° from [101], 6.83 along b and 6.06 at 14° from [10−1], with a root mean square of 6.76. On their own k-mesh, these sums have 0.20 states per eV and atom at the Fermi level.", "The resistivity times λ is 11.7 × 10⁻¹⁶ Ω m² at 17° from [101], 13.1 along b and 14.8 at 14° from [10−1], with a harmonic mean of 13.1."]}, "run_times": {"this_property": ["r²SCAN single point with band energies, 5 runs (9 atoms, 300 k-points): from 10 s (bands at 164 k-points) to 30 s (bands at 1,214 k-points) on 16 vCPUs (AMD EPYC), summing to 85 s.", "BoltzTraP2, band interpolation and Boltzmann transport, 3 runs (9 atoms): from 12 s (6 bands, 164 irreducible k-points) to 24 s (6 bands, 1,214 irreducible k-points) on 4 vCPUs (AMD EPYC), summing to 51 s.", "Together these used 26 vCPU-minutes."]}}